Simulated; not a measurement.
{"formula": "Ba2SrWO6", "space_group": "P2_1/c", "property": "band gap", "method": {"name": "HSE06, without phonons or spin–orbit coupling, but for the values that name the coupling", "program": "dft"}, "notes": ["The change that spin–orbit coupling makes to the gap is from HSE06 made self-consistent with it.", "Coordinates of k are in the reciprocal axes of the conventional cell."], "values": {"band_gap_eV": 4.39, "gap_type": "indirect", "valence_top_at": "zone-boundary point k = (0.5, 0, 0)", "conduction_bottom_at": "Γ", "least_direct_gap_eV": 4.47, "least_direct_gap_at": "Γ", "band_gap_with_spin_orbit_eV": 4.37, "least_direct_gap_with_spin_orbit_eV": 4.46}, "structure": {"cell": {"a": 6.112, "b": 6.056, "c": 10.466, "beta": 125.07}, "sites": [["Ba", "4e", 0.257, 0.0169, 0.7512], ["Sr", "2a", 0, 0, 0], ["W", "2d", 0.5, 0, 0.5], ["O", "4e", 0.2113, 0.0111, 0.2811], ["O", "4e", 0.2994, 0.7039, 0.0368], ["O", "4e", 0.3415, 0.2433, 0.5393]], "relaxed_in": "r²SCAN", "starting_structure": "a calculated one from the Alexandria database"}, "ground_state": {"method": "r²SCAN", "program": "dft", "energy_above_hull_meV_per_atom": 0, "band_gap_eV": 3.39, "band_gap_with_spin_orbit_eV": 3.36, "magnetic_order": "none"}, "notes_on_the_results": {"on_the_method": {"known_error": "In our tests on 35 oxides of early transition metals to which it gave over 4 eV, HSE06's gap was always wider than the measured one, mostly an edge of absorption, by 1.0 eV on average."}}, "run_times": {"this_property": ["HSE06 single point with band energies, 2 runs (20 atoms): 12 s (12 k-points, bands at 1 k-point) and 18 s (18 k-points, bands at 8 k-points) on 16 vCPUs (AMD EPYC).", "HSE06+SOC single point with band energies (20 atoms, 12 k-points, bands at 1 k-point): 73 s on 16 vCPUs (AMD EPYC).", "Together these used 27 vCPU-minutes."]}}